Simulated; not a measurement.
{"what": "The least recoil energy that knocks RuCl off a surface, as in sputtering and in the ion step of plasma atomic layer etching", "surface": "bare Ru(0001), then modified (added Cl: 3 in the cell, or 4.0 per nm²)", "kick": "It's given to the group RuCl, led by its Ru, with ligands that it shared with its neighbours, along the outward normal. All its atoms get the same velocity, whereas a real collision usually hits one. Of a recoil of the Ru alone, only 74% would be the motion of the group as a whole, so its threshold could be quite different.", "series": "Other records change the material, its ending, the modifier, its coverage, the kicked atoms or the angle.", "method": "Born–Oppenheimer molecular dynamics in plane-wave PAW DFT, with r²SCAN in VASP, a cutoff of 400 eV and no dipole correction. It has a shifted 2×2 mesh, Gaussian smearing of 0.2 eV, whose free energy it follows, and the PAW files Cl and Ru.", "search": "The kicked atoms are given one common velocity, and the rest start still, at 0 K. Velocity Verlet moves them on VASP's forces, with no thermostat and a time step that keeps each move under about 0.1 Å. As bonds stretch, the electrons are solved again from spin-polarised starts, and a lower state is taken. A trial near the threshold then goes back to about where that state became the lower. The energy that it still gains is added to the outward motion of the kicked atoms and their ligands. A trial ends once the leading atom has turned back, or has come clear, with whatever it carries, by 2.5 Å more than the covalent radii's sum and at least 4 Å, or by 0.8 Å less once it's over the whole slab and pulled by under 0.2 eV/Å. One that does neither in 1.6 ps or 700 steps, or that nears the slab's next image, counts as not leaving. One that is clear counts as leaving if it has energy to spare. That is its kinetic energy along the normal, less the binding that remains and the numerical drift of the total energy, of which a hot molecule, or one with atoms that weren't kicked, is charged only its rise's share. The binding comes from the slab and the fragment calculated apart, each neutral and as it stands. Kicks are tried until one that takes it off and one that doesn't lie within 6%. That assumes that a stronger kick never does less, which can fail where the atom runs into others or can take them with it. Where that seemed likely, a weaker kick was tried too.", "limits": "This is one site and one direction, and counts only the first flight. What leaves is taken to be neutral, and the electrons stay in their lowest state that was found. Their total spin is free to change, which a real flight may be too quick for, and would then cost more. There are no vibrations, which would spread the threshold, and no spin–orbit coupling, which would lower it for a heavy open-shell atom. It isn't the ion energy at which sputtering begins, since an ion passes on only part of its energy, and that has to be turned outwards.", "check_against_measurements": "Three thresholds in r²SCAN were checked against electron-beam damage. A threshold's largest part is the energy to free an atom, which was checked by 24 elements' cohesive energies, without zero-point or spin–orbit terms. In r²SCAN those are a mean of 0.36 eV (6%) off, and the differences between elements 0.51 eV (25%), of which 94% have the right sign. The three thresholds meet the marks that were set beforehand, but those differences miss theirs, of 20%, so a comparison between elemental solids is rough. Ru's own cohesive energy is 6.36 eV, 5.7% under the measured one (Kittel, 2005). Its bonds to other elements weren't checked.", "slab": "Ru₆₀Cl₃, over 76 Å². The slab was cut from the bulk crystal, with 5 atomic layers. The lowest 2 are held at the bulk's places. The modified layer is the lowest, in r²SCAN+rVV10 in our DFT code, of those that learned potentials proposed after 8,778 trial structures. A plasma leaves a layer that is less ordered, and often thicker. Its lattice is r²SCAN+rVV10's, from our DFT code. Its free atoms were relaxed in r²SCAN in VASP, to a largest force of 0.04 eV/Å.", "threshold_in_r²SCAN": {"eV": 9.18, "between_eV": [8.934, 9.425], "found": "as the middle of those two kicks, to within 2.7%", "the_Ru_leaves_just_above_it_as": "RuCl", "ratio_to_the_frozen_removal_energy": 1.05}, "the_kicked_atoms": {"about": "In r²SCAN, before the kick. Bonds are judged by distance, up to 1.25 times the covalent radii's sum, but none is counted between a compound's cations, and only one for an H on a non-metal. Bader's charges scatter by about 0.1 e between like atoms.", "kicked_mass_Da": 136.5, "depth_of_the_Ru_under_the_highest_atom_Å": 1.95, "bonds_to_the_rest_Å": {"Ru–Ru": [2.57, 2.58, 2.62, 2.68, 2.68, 2.69, 2.69, 2.72, 2.72], "Cl–Ru": [2.48, 2.48]}, "bonds_within_the_group_Å": {"Ru–Cl": [2.5]}, "Bader_charges_e": {"the_kicked_Ru": 0.09, "the_whole_group": -0.37, "mean_of_the_atoms_that_hold_it": {"Ru": 0.06}}}, "frozen_removal_energy": {"about": "The energy to take the kicked atoms far away with every atom frozen, theirs and the slab's, as single points on the r²SCAN structure. The slab and the free atoms are each neutral, and each the lowest that a few starting spins led to. The other methods start from r²SCAN's electronic states, and only rVV10 has long-range dispersion. Nothing relaxes, so it's more than a desorption energy.", "eV": {"r²SCAN": 8.73, "r²SCAN+rVV10": 9.34, "PBEsol": 10.38, "RPBE": 7.62}, "the_methods": "agree that it costs energy", "spread_eV": 2.76, "spread_%_of_r²SCAN's": 31.6, "moments_in_r²SCAN_μB": {"free RuCl": 3, "the slab that is left": 0.0}}, "trials_in_r²SCAN": [{"kick_eV": 8.934, "outcome": "the Ru turned back", "after_fs": 603, "steps_calculated": 149, "highest_rise_of_the_group's_centre_Å": 4.31, "gained_by_changes_of_spin_state_eV": 0.01, "drift_of_the_total_energy_%_of_the_kick": -1.6}, {"kick_eV": 9.425, "outcome": "RuCl leaves", "after_fs": 280, "steps_calculated": 78, "highest_rise_of_the_group's_centre_Å": 4.67, "kinetic_energy_along_the_normal_eV": 0.37, "binding_that_remains_eV": 0.16, "spare_eV": 0.31, "gained_by_changes_of_spin_state_eV": 0.01, "drift_of_the_total_energy_%_of_the_kick": -1.1}, {"kick_eV": 12.53, "outcome": "RuCl leaves", "after_fs": 165, "steps_calculated": 60, "highest_rise_of_the_group's_centre_Å": 4.83, "kinetic_energy_along_the_normal_eV": 3.56, "binding_that_remains_eV": 0.13, "spare_eV": 3.53, "gained_by_changes_of_spin_state_eV": 0.04, "drift_of_the_total_energy_%_of_the_kick": -0.8}], "the_slowest_flight_that_left": {"about": "In r²SCAN, after the kick of 9.425 eV. The rise, the kinetic energy and the pull are along the normal, for the centre of mass of the kicked atoms with any ligands that hung on them, less any that have broken away. Their moment is that within the PAW spheres, which hold only part of it.", "columns": ["fs", "rise_Å", "kinetic_energy_eV", "the_cell's_potential_energy_eV", "pull_back_eV_per_Å", "moment_μB"], "rows": [[15.32, 0.54, 8.12, 1.28, 3.41, 0.0], [31.47, 1.06, 6.59, 2.69, 2.67, 2.2], [48.91, 1.57, 5.25, 3.87, 2.65, 2.7], [69.03, 2.08, 3.93, 5.25, 2.51, 2.94], [88.5, 2.5, 2.89, 6.11, 2.3, 3.15], [119.14, 3.05, 1.75, 7.3, 1.79, 3.28], [154.68, 3.54, 1.04, 7.74, 1.1, 3.17], [199.32, 4.02, 0.64, 8.12, 0.62, 3.03], [257.37, 4.51, 0.41, 8.3, 0.33, 2.89]], "hardest_pull_eV_per_Å": 3.41, "at_a_rise_of_Å": 0.54, "as_RuCl_comes_clear": {"angle_from_the_normal_deg": 4, "kinetic_energy_of_its_sideways_motion_eV": 0.0, "kinetic_energy_of_its_rotation_and_vibration_eV": 0.37, "kinetic_energy_of_the_slab_eV": 0.25, "largest_move_of_an_atom_of_the_slab_Å": 0.17}}, "tests_of_the_method": {"The frozen removal energy in r²SCAN on a shifted 4×4 mesh": {"eV": 8.73, "difference_eV": -0.01, "difference_%": -0.1}}, "structure": {"about": "In Å, with atoms counted from 0.", "cell": [[9.343, 0.0, 0.0], [-4.671, 8.091, 0.0], [0.0, 0.0, 24.4]], "symbols": ["Ru", "Ru", "Ru", "Ru", "Ru", "Ru", "Ru", "Ru", "Ru", "Ru", "Ru", "Ru", "Ru", "Ru", "Ru", "Ru", "Ru", "Ru", "Ru", "Ru", "Ru", "Ru", "Ru", "Ru", "Ru", "Ru", "Ru", "Ru", "Ru", "Ru", "Ru", "Ru", "Ru", "Ru", "Ru", "Ru", "Ru", "Ru", "Ru", "Ru", "Ru", "Ru", "Ru", "Ru", "Ru", "Ru", "Ru", "Ru", "Ru", "Ru", "Ru", "Ru", "Ru", "Ru", "Ru", "Ru", "Ru", "Ru", "Ru", "Ru", "Cl", "Cl", "Cl"], "positions": [[-1.557, 5.394, 2.0], [3.114, 0.0, 2.0], [0.779, 1.348, 2.0], [0.779, 4.045, 2.0], [0.779, 6.742, 2.0], [3.114, 2.697, 2.0], [3.114, 5.394, 2.0], [7.786, 0.0, 2.0], [5.45, 1.348, 2.0], [5.45, 4.045, 2.0], [-3.893, 6.742, 2.0], [-1.557, 2.697, 2.0], [-0.779, 4.045, 4.126], [-0.779, 6.742, 4.126], [1.557, 0.0, 4.126], [1.557, 2.697, 4.126], [1.557, 5.394, 4.126], [3.893, 1.348, 4.126], [3.893, 4.045, 4.126], [3.893, 6.742, 4.126], [6.228, 0.0, 4.126], [6.228, 2.697, 4.126], [-3.114, 5.394, 4.126], [-0.779, 1.348, 4.126], [-1.559, 5.389, 6.255], [3.115, -0.004, 6.265], [0.774, 1.347, 6.265], [0.775, 4.034, 6.264], [0.773, 6.744, 6.274], [3.111, 2.692, 6.246], [3.117, 5.396, 6.263], [7.782, -0.004, 6.255], [5.441, 1.34, 6.264], [5.45, 4.049, 6.263], [-3.897, 6.734, 6.256], [-1.553, 2.693, 6.274], [-0.78, 4.05, 8.422], [-0.784, 6.746, 8.416], [1.554, -0.005, 8.383], [1.561, 2.694, 8.427], [1.565, 5.386, 8.408], [3.888, 1.351, 8.427], [3.887, 4.035, 8.412], [3.894, 6.735, 8.429], [6.232, 0.001, 8.422], [6.217, 2.7, 8.408], [-3.121, 5.392, 8.429], [-0.773, 1.345, 8.416], [-1.542, 5.378, 10.463], [3.086, -0.002, 10.468], [0.791, 1.323, 10.468], [0.806, 4.057, 10.478], [0.766, 6.705, 10.458], [3.141, 2.744, 10.454], [3.135, 5.353, 10.455], [7.764, 0.005, 10.463], [5.446, 1.378, 10.478], [5.404, 4.043, 10.455], [-3.897, 6.736, 10.483], [-1.584, 2.668, 10.459], [7.006, 1.345, 12.425], [-3.109, 8.101, 12.43], [-0.002, 5.391, 12.425]], "held_atoms": [0, 1, 2, 3, 4, 5, 6, 7, 8, 9, 10, 11, 12, 13, 14, 15, 16, 17, 18, 19, 20, 21, 22, 23], "kicked_atoms": [58, 61], "direction_of_the_kick": [0, 0, 1], "moves_of_over_0.2_Å_by_the_end_of_the_trial_at_9.425_eV": {"Ru 58": [0.36, 0.63, 4.7], "Cl 61": [-0.99, -1.71, 4.6]}}, "run_times": ["r²SCAN relaxation in VASP (63 atoms): 2,301 s on 32 vCPUs (AMD EPYC).", "single point in VASP (r²SCAN), 6 runs (61 to 63 atoms): 226 to 1,044 s each on 32 vCPUs (AMD EPYC, Intel Xeon).", "single points of a free atom or molecule in VASP, in several spin states (r²SCAN), 3 runs (2 atoms): 314 to 350 s each on 16 vCPUs (AMD EPYC, Intel Xeon).", "a leg of a r²SCAN trajectory in VASP, 15 runs (63 atoms): 2,667 to 11,475 s each on 32 vCPUs (AMD EPYC, Intel Xeon).", "single points in VASP (r²SCAN, r²SCAN+rVV10, PBEsol, RPBE), 2 runs (61 to 63 atoms): 393 to 416 s each on 32 vCPUs (AMD EPYC).", "single points of a free atom or molecule in VASP, in several spin states (r²SCAN, r²SCAN+rVV10, PBEsol, RPBE) (2 atoms): 701 s on 16 vCPUs (AMD EPYC).", "r²SCAN single point in VASP, with Bader's charges by critic2 (63 atoms): 374 s on 32 vCPUs (Intel Xeon)."]}